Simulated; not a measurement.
{"defect": "a vacancy of O", "place": "4.9 Å into the amorphous Al₂O₃ from interface 2, monolayer WSe₂ over amorphous Al₂O₃", "stack": "amorphous Al₂O₃ on monolayer WSe₂", "series": ["the O vacancy in a stack of amorphous Al₂O₃ on monolayer WSe₂, by its depth at interface 2, monolayer WSe₂ over amorphous Al₂O₃"], "model": "The clean cell has 220 atoms and is 13.2 × 11.4 Å in the plane. It repeats 6 Å of monolayer WSe₂ and 13 Å of amorphous Al₂O₃, with no vacuum. The periodic stack alternates unstrained monolayer WSe₂ with amorphous Al₂O₃, whose outermost O atoms are 11 Å apart, across van der Waals gaps. The oxide's faces have 2.7 H atoms per nm², in six hydroxyl groups and one water molecule that is bound to Al. The oxide was melted and quenched alone, between flat walls, on the learned potential NEP89, and then annealed on the learned potential PET-MAD, while a restraint kept the film from polarising along the normal. This one was chosen from 8 that r²SCAN+rVV10 relaxed, by their energies, gaps, built-in fields and odd coordinations. r²SCAN+rVV10 aged it by keeping whichever of 126 local disturbances lowered it, and relaxed its atoms and its period. It is one model of many possible local structures.", "method": "Plane-wave PAW DFT in our DFT code, with waves that fade out about a cutoff of 510 eV and end at 561, the one k-point (¼, ¼, ¼) and 0.01 eV of Gaussian smearing. The meta-GGA r²SCAN and the screened hybrid HSE06 each relaxed all the atoms, at a fixed lattice. In this stack r²SCAN has rVV10 and HSE06 has D3(BJ), and the others have no dispersion. In the model that corrects for periodic images, the sheet has its bulk crystal's permittivities over one layer's spacing, and a further 0.6 Å of vacuum, with smoothed edges, parts it from the insulator on each side. That width was fitted to the far atoms' potentials in 58 charged states of such stacks with glasses, and in five with h-BN. The learned potential PET-MAD, which knows no charge, relaxed 54 starts near this site and proposed 14 forms. Rough neutral single points, and then the relaxed states' orbitals, suggested which charges could be stable with the Fermi level between about -1.6 and 3.1 eV on HSE06's scale below. No charge past ±4 was tried, nor past ±2 in a cell that differs from the clean one only by an O atom or an added H. r²SCAN relaxed the likeliest forms, and some that were built by rule, with the charge +2, +1 or 0. In each charge that it held, it also relaxed any new form among the lowest two that another learned potential found from those forms and 32 or more distortions. That search had two rounds, whose starts and forms are counted together, repeats included. The second had more and other distortions, and handed up to twice as many forms to r²SCAN. HSE06 relaxed the lowest of them and further starts, with the charge +2, +1 or 0. Each charge's lowest state was then solved again, in every functional, with a free spin and a search for lower electronic states. A charge counts only if it stays at the defect. Its periodic images are removed by this study's own solution of Komsa and Pasquarello's model, with a Gaussian charge and a fitted dipole between layers of calculated permittivity, lined up at the far atoms. As a check, HSE06 relaxed each state again in a cell of twice the area, without that search. A layer's band edges are calculated apart, in the same functional on a k-mesh, and lined up by the potential at its inner atoms. They are the bulk material's, and lack a thin layer's confinement, though a monolayer's are those of the lone sheet. A crystal's have r²SCAN's shift from spin–orbit coupling, which nothing else has, and a glass's lie in the tails of its bands. No energy has vibrations or temperature.", "known_errors": "Against 10 measured levels of dangling bonds at Si and SiC under SiO₂, HSE06 was 0.58 eV off on average (28% of the gap). That failed our check, as it did no better between like cases than predicting no change. On Si its +1/0 levels were on average 0.31 eV too low (28%), and its 0/−1 levels 0.13 eV too high (12%). On SiC those of a C adatom over a second-layer C, which may not be the measured centre, were 2.01 eV too high (62%). Against 46 measured levels of main-group defects in bulk crystals, placed in the middle of such stacks' channels, HSE06 gave a value for 43, and was 0.13 eV off on average (7% of the gap). That missed our marks, but beat predicting no change between like cases. Against 24 measured levels of transition metals placed likewise, HSE06 was 0.18 eV off on average (13% of the gap). That passed our check. Against 9 measured levels in insulators, which are less surely assigned, HSE06 gave a value for 7, and was 0.54 eV off on average (8% of the insulator's calculated gap), mostly too low. That missed our marks, but beat predicting no change between like cases. Against 36 measured valence offsets at insulators, HSE06 was 0.73 eV off on average (36% of their size), mostly too low. That missed our marks, but beat predicting no change between like cases. HSE06's isotropic hyperfine couplings were a median of 22% from 9 measured ones. That missed our marks, but beat predicting no change between like cases. A 4×4 k-mesh moved r²SCAN's formation energies of seven defects by up to 0.03 eV (about 1%) in a stack on Si that is 12 Å wide, and a Si vacancy's by 0.18 eV (about 5%) in one of 11 Å. The search for forms had one round unless the method says two, and it can miss a lower one, above all in a glass. After one round, a harder search put some charge over 0.1 eV lower in r²SCAN in 18 of 70 random defects, by 0.55 eV on average (19% of those formation energies) and up to 1.3. After two, a third round did so in 8 of 50 others, by 0.47 eV on average (23% of those formation energies) and up to 1.0. A state with fewer than two unpaired electrons had our DFT code's light search for lower electronic states, and its standard one lowered none of 180 such states. In 139 defects, VASP's r²SCAN levels on the same structures differed by 0.02 eV on average (0.8% of the first layer's HSE06 gap).", "notes": ["In HSE06's charge +2 the atoms that have moved or rebonded reach nearly or right across the cell, so that form may need its own periodic images. ", "No vacancy was annealed. An ionic glass can close up around an ionised one, so charge +2 may reach lower forms, which would raise its levels. In two bulk cells of amorphous IGZO, anneals gained 0.5 to 0.9 eV, though much of that may have been the glass's own ageing.", "The defect may have further levels in its own layer's wider gap, since a charge whose orbital lies in the bands of monolayer WSe₂ can't be kept on it here.", "At a level outside the gap of monolayer WSe₂, one of the two charges would in time give its carrier to those bands. It stays at the defect here, since this thin cell's gap is wider or its own atoms hold it."], "conventions": "Edges, levels and orbitals count from each functional's own valence edge of monolayer WSe₂, where that layer comes nearest to the defect. A formation energy has the Fermi level there, and exchanges atoms with O₂ molecules. Atoms keep their numbers in the clean stack. The near atoms' places count from the defect's centre, with z across the layers. Each is at its periodic image nearest that, so a bond may cross the cell's edge. An IAO charge is an atom's charge in our DFT code's intrinsic atomic orbitals. A distortion leaves out any shift of the whole sheet against the film.", "the_site_in_the_clean_stack_in_HSE06": {"atoms": [{"atom": "O160", "bonds_angstrom": ["Al 1.766", "Al 1.807", "Al 1.857"], "bond_angles_degrees": [113.7, 120.5, 121.5], "iao_charge": -0.9}], "distances_between_its_neighbours_angstrom": [3.03, 3.1, 3.2]}, "band_edges_eV": {"HSE06": {"monolayer WSe₂": {"valence": 0.0, "conduction": 1.75}, "amorphous Al₂O₃": {"valence": -2.3, "conduction": 3.14}}, "HISS": {"monolayer WSe₂": {"valence": 0.0, "conduction": 1.82}, "amorphous Al₂O₃": {"valence": -2.89, "conduction": 3.62}}, "TASK": {"monolayer WSe₂": {"valence": 0.0, "conduction": 1.49}, "amorphous Al₂O₃": {"valence": -1.76, "conduction": 4.36}}, "r²SCAN": {"monolayer WSe₂": {"valence": 0.0, "conduction": 1.41}, "amorphous Al₂O₃": {"valence": -1.63, "conduction": 2.67}}}, "lowest held charges as the Fermi level rises through the gap of monolayer WSe₂": {"HSE06": ["+2", "0"], "HISS": ["+2", "0"], "TASK": ["+2", "0"], "r²SCAN": ["+2", "0"]}, "charge_transition_levels": [{"charges": "+2/+1", "eV": {"HSE06": 1.94, "HISS": 2.21, "TASK": 1.6, "r²SCAN": 1.54}, "against monolayer WSe₂": {"over the conduction edge": ["HSE06", "HISS", "TASK", "r²SCAN"]}, "in_HSE06": {"both_charges_can_be_the_lowest": false, "mass_weighted_distortion_angstrom_root_u": 13.8, "note": "The two charges differ in their bonds, so the distortion and any relaxation energy include that rebonding, which may have a barrier.", "from the edges of monolayer WSe₂, eV": {"over_valence": 1.94, "under_conduction": -0.19}, "from the edges of amorphous Al₂O₃, eV": {"over_valence": 4.23, "under_conduction": 1.2}}}, {"charges": "+2/0", "eV": {"HSE06": 1.27, "HISS": 1.51, "TASK": 1.15, "r²SCAN": 1.02}, "against monolayer WSe₂": {"in the gap": ["HSE06", "HISS", "TASK", "r²SCAN"]}, "in_HSE06": {"both_charges_can_be_the_lowest": true, "mass_weighted_distortion_angstrom_root_u": 15.3, "note": "The two charges differ in their bonds, so the distortion and any relaxation energy include that rebonding, which may have a barrier.", "from the edges of monolayer WSe₂, eV": {"over_valence": 1.27, "under_conduction": 0.48}, "from the edges of amorphous Al₂O₃, eV": {"over_valence": 3.56, "under_conduction": 1.88}}}, {"charges": "+1/0", "eV": {"HSE06": 0.59, "HISS": 0.8, "TASK": 0.7, "r²SCAN": 0.51}, "against monolayer WSe₂": {"in the gap": ["HSE06", "HISS", "TASK", "r²SCAN"]}, "in_HSE06": {"both_charges_can_be_the_lowest": false, "mass_weighted_distortion_angstrom_root_u": 5.4, "note": "The two charges differ in their bonds, so the distortion and any relaxation energy include that rebonding, which may have a barrier.", "from the edges of monolayer WSe₂, eV": {"over_valence": 0.59, "under_conduction": 1.16}, "from the edges of amorphous Al₂O₃, eV": {"over_valence": 2.89, "under_conduction": 2.55}, "at the fixed atoms of charge +1": {"vertical_level_eV": 2.04, "relaxation_energy_eV": 1.45}, "at the fixed atoms of charge 0": {"vertical_level_eV": -0.56, "relaxation_energy_eV": 1.15}, "eV in a cell of twice the area": 0.67}}], "U = E(q+1) + E(q−1) − 2E(q), in eV, by q": {"+1": {"HSE06": -1.34, "HISS": -1.41, "TASK": -0.9, "r²SCAN": -1.03}}, "charge_states": [{"charge": "+2", "formation_energy_eV": {"HSE06": 3.34, "HISS": 3.07, "r²SCAN": 4.07}, "in_HSE06": {"net_spin_moment_mu_B": 0, "atoms": [{"atom": "Al66", "bonds_angstrom": {"O200": 1.683, "O173": 1.696, "O168": 1.726, "O167": 1.779}, "bond_angles_degrees": [91.4, 109.0, 109.1, 112.0, 114.7, 119.3], "iao_charge": 1.34, "iao_charge_in_the_clean_stack": 1.37}, {"atom": "Al84", "bonds_angstrom": {"O206": 1.751, "O113": 1.796, "O125": 1.8, "O123": 1.825}, "bond_angles_degrees": [86.4, 93.8, 96.7, 103.4, 143.6, 145.0], "iao_charge": 1.4, "iao_charge_in_the_clean_stack": 1.33}, {"atom": "Al100", "bonds_angstrom": {"O158": 1.736, "O177": 1.759, "O211": 1.796, "O169": 1.84}, "bond_angles_degrees": [85.0, 91.4, 100.4, 113.7, 119.4, 146.2], "iao_charge": 1.41, "iao_charge_in_the_clean_stack": 1.34}, {"atom": "Al63", "bonds_angstrom": {"O182": 1.7, "O156": 1.708, "O157": 1.844, "O152": 1.901}, "bond_angles_degrees": [100.5, 104.9, 105.5, 112.2, 115.9, 116.2], "iao_charge": 1.35, "iao_charge_in_the_clean_stack": 1.33}, {"atom": "O176", "bonds_angstrom": {"Al74": 1.728, "Al73": 1.782, "Al98": 1.856}, "bond_angles_degrees": [95.4, 124.0, 124.7], "iao_charge": -0.91, "iao_charge_in_the_clean_stack": -0.89}, {"atom": "Al73", "bonds_angstrom": {"O180": 1.683, "O157": 1.782, "O176": 1.782, "O128": 1.825}, "bond_angles_degrees": [85.5, 87.9, 104.2, 109.7, 130.1, 140.4], "iao_charge": 1.35, "iao_charge_in_the_clean_stack": 1.32}, {"atom": "O167", "bonds_angstrom": {"Al74": 1.77, "Al66": 1.779, "Al102": 1.863}, "bond_angles_degrees": [107.5, 111.6, 139.4], "iao_charge": -0.9, "iao_charge_in_the_clean_stack": -0.9}, {"atom": "Al74", "bonds_angstrom": {"O176": 1.728, "O197": 1.75, "O167": 1.77, "O152": 1.88}, "bond_angles_degrees": [89.7, 98.0, 103.6, 111.9, 112.9, 136.6], "iao_charge": 1.38, "iao_charge_in_the_clean_stack": 1.32}], "distances_across_the_defect_angstrom": {"Al66–Al84": 3.92, "Al84–Al100": 4.0, "Al66–Al100": 4.42}, "new_bonds_angstrom": {"Al66–O167": 1.78, "Al77–O135": 2.13, "Al88–O153": 1.86, "Al98–O114": 1.99, "Al100–O211": 1.8}, "broken_bonds_angstrom": {"Al63–O176": 2.65, "Al73–O167": 3.43, "Al74–O200": 3.47, "Al88–O135": 2.84, "Al95–O150": 2.69, "Al100–O142": 2.64, "Al102–O168": 2.46, "Al104–O138": 2.67, "Al111–O183": 2.6}, "largest_move_of_a_host_atom_angstrom": {"within 5 Å": 1.04, "beyond": 0.78}, "included_correction_for_periodic_images_eV": 0.39, "near_atoms_angstrom": {"Al84": [-0.43, -0.48, 1.89], "O125": [1.36, -0.34, 1.8], "O123": [-1.94, -1.02, 1.02], "Al66": [0.32, -1.86, -1.69], "O168": [-1.35, -1.42, -1.63], "O158": [-0.89, 1.12, -2.18], "O206": [-0.75, 1.21, 2.24], "Al100": [-0.95, 2.31, -0.92], "O173": [1.2, -0.56, -2.34], "O200": [1.05, -2.5, -0.32], "O188": [3.12, 0.63, -0.1], "O177": [-0.05, 3.17, 0.32], "Al79": [2.63, 0.9, 1.59], "O169": [-2.41, 2.14, 0.18], "Al112": [-2.81, -1.6, -0.63], "O142": [1.45, 2.18, -2.02], "O113": [-0.15, -2.08, 2.65], "Al50": [0.76, 0.99, -3.16], "O167": [-0.02, -3.18, -2.84], "O211": [-0.75, 3.81, -1.89], "Al102": [-1.83, -3.58, -2.7], "Al74": [1.47, -3.88, -3.47], "O152": [2.73, -2.57, -3.93], "O197": [2.54, -4.46, -2.21], "O180": [-0.86, -2.05, -6.01], "O176": [1.04, -4.37, -5.07], "Al73": [0.2, -3.33, -6.26], "Al63": [3.27, -3.06, -5.69], "O157": [1.8, -2.71, -6.74], "Al98": [0.07, 5.53, -5.47], "O182": [4.32, -1.84, -6.2], "O128": [-0.89, -4.77, -6.53], "O156": [3.82, -4.67, -5.87]}}, "higher_forms_without_the_electronic_search": {"r²SCAN": [{"eV_higher": 0.46, "net_spin_moment_mu_B": 0, "new_bonds_angstrom": {"Al51–O175": 1.86, "Al66–O167": 1.8, "Al77–O186": 2.04, "Al88–O153": 2.14, "Al98–O114": 2.11, "Al100–O211": 1.81}, "broken_bonds_angstrom": {"Al51–O172": 2.62, "Al100–O142": 2.73, "Al111–O183": 2.6}}, {"eV_higher": 0.95, "net_spin_moment_mu_B": 0, "new_bonds_angstrom": {"Al50–O137": 2.02, "Al66–O158": 1.85, "Al77–O186": 2.12, "Al88–O153": 1.98, "Al98–O114": 2.02, "Al100–O211": 1.89}, "broken_bonds_angstrom": {"Al50–O158": 2.69, "Al63–O176": 2.48, "Al74–O200": 3.59, "Al88–O135": 2.31, "Al100–O142": 2.75, "Al108–O137": 3.14}}]}}, {"charge": "+1", "formation_energy_eV": {"HSE06": 5.28, "HISS": 5.29, "r²SCAN": 5.61}, "in_HSE06": {"net_spin_moment_mu_B": 1, "atoms": [{"atom": "Al66", "bonds_angstrom": {"O173": 1.695, "O200": 1.737, "O168": 1.782}, "bond_angles_degrees": [99.4, 103.1, 112.4], "iao_charge": 1.09, "iao_charge_in_the_clean_stack": 1.37}, {"atom": "Al84", "bonds_angstrom": {"O206": 1.774, "O113": 1.804, "O125": 1.845, "O123": 1.853}, "bond_angles_degrees": [84.3, 93.3, 95.1, 100.7, 132.9, 160.3], "iao_charge": 1.23, "iao_charge_in_the_clean_stack": 1.33}, {"atom": "Al100", "bonds_angstrom": {"O158": 1.739, "O177": 1.762, "O211": 1.811, "O169": 1.834}, "bond_angles_degrees": [87.0, 89.4, 111.5, 115.4, 116.3, 133.8], "iao_charge": 1.39, "iao_charge_in_the_clean_stack": 1.34}, {"atom": "O142", "bonds_angstrom": {"Al50": 1.788, "Al49": 1.798, "Al94": 1.872}, "bond_angles_degrees": [96.1, 121.7, 123.5], "iao_charge": -0.91, "iao_charge_in_the_clean_stack": -0.87}], "distances_across_the_defect_angstrom": {"Al66–Al84": 3.07, "Al66–Al100": 3.84, "Al84–Al100": 3.89}, "new_bonds_angstrom": {"Al77–O186": 2.05, "Al100–O211": 1.81}, "broken_bonds_angstrom": {"Al100–O142": 2.65}, "largest_move_of_a_host_atom_angstrom": {"within 5 Å": 0.86, "beyond": 0.27}, "hirshfeld_spins": {"Al66": 0.4, "Al84": 0.2, "O125": 0.06}, "hyperfine_couplings_MHz": [{"atom": "Al66", "isotope": "Al-27", "isotropic": 608.5, "principal_values": [571.8, 572.2, 681.6]}, {"atom": "Al84", "isotope": "Al-27", "isotropic": 106.6, "principal_values": [94.5, 95.4, 129.9]}, {"atom": "O123", "isotope": "O-17", "isotropic": -55.7, "principal_values": [-70.7, -48.3, -48.0]}, {"atom": "O125", "isotope": "O-17", "isotropic": -42.9, "principal_values": [-62.4, -33.3, -33.1]}], "localised_orbitals": [{"eV": -1.0, "spin": "up", "filling": 1.0, "share_on_the_near_atoms": 0.53, "largest_shares": {"Al66": 0.23, "Al84": 0.1, "O125": 0.05, "O123": 0.04}}, {"eV": -0.98, "spin": "up", "filling": 1.0, "share_on_the_near_atoms": 0.36, "largest_shares": {"Al66": 0.16, "Al84": 0.07, "O125": 0.04, "W9": 0.03}}, {"eV": 1.72, "spin": "down", "filling": 0.0, "share_on_the_near_atoms": 0.85, "largest_shares": {"Al66": 0.34, "Al84": 0.17, "O125": 0.07, "O123": 0.06}}], "included_correction_for_periodic_images_eV": 0.14, "near_atoms_angstrom": {"Al66": [0.21, -1.37, -1.12], "Al84": [-0.43, -0.46, 1.74], "O125": [1.39, -0.29, 2.0], "O123": [-2.05, -0.96, 0.98], "O173": [1.14, -0.44, -2.18], "O158": [-1.05, 0.97, -2.18], "Al100": [-1.14, 2.23, -0.98], "O206": [-0.83, 1.17, 2.33], "O177": [-0.08, 2.74, 0.33], "O168": [-1.45, -1.62, -1.71], "O188": [3.03, 0.72, -0.01], "Al79": [2.59, 0.98, 1.7], "O142": [1.3, 2.22, -2.01], "O169": [-2.52, 2.1, 0.22], "O113": [-0.22, -2.04, 2.58], "Al50": [0.59, 1.03, -3.14], "O200": [0.83, -2.97, -1.34], "Al112": [-2.94, -1.55, -0.61], "Al49": [2.96, 2.03, -1.35], "O211": [-0.89, 3.87, -1.7], "Al94": [0.72, 3.75, -2.93]}}, "change of HSE06's formation energy in a cell of twice the area, eV": -0.06}, {"charge": "0", "formation_energy_eV": {"HSE06": 5.87, "HISS": 6.09, "r²SCAN": 6.12}, "in_HSE06": {"net_spin_moment_mu_B": 0, "atoms": [{"atom": "Al66", "bonds_angstrom": {"O173": 1.736, "O200": 1.8, "O168": 1.874, "Al84": 2.664}, "bond_angles_degrees": [91.9, 95.6, 104.1, 104.2, 124.1, 129.6], "iao_charge": 0.83, "iao_charge_in_the_clean_stack": 1.37}, {"atom": "Al84", "bonds_angstrom": {"O206": 1.835, "O113": 1.873, "O123": 1.906, "O125": 1.953, "Al66": 2.664}, "iao_charge": 1.0, "iao_charge_in_the_clean_stack": 1.33}, {"atom": "Al100", "bonds_angstrom": {"O158": 1.735, "O177": 1.758, "O211": 1.819, "O169": 1.82}, "bond_angles_degrees": [86.1, 91.0, 109.7, 116.0, 116.9, 134.4], "iao_charge": 1.39, "iao_charge_in_the_clean_stack": 1.34}, {"atom": "Al51", "bonds_angstrom": {"O141": 1.754, "O194": 1.786, "O132": 1.822, "O175": 1.859}, "bond_angles_degrees": [93.1, 97.6, 102.8, 110.8, 116.4, 135.1], "iao_charge": 1.37, "iao_charge_in_the_clean_stack": 1.37}, {"atom": "O172", "bonds_angstrom": {"Al90": 1.701, "Al86": 1.762}, "bond_angles_degrees": [114.8], "iao_charge": -0.93, "iao_charge_in_the_clean_stack": -0.89}, {"atom": "O142", "bonds_angstrom": {"Al50": 1.788, "Al49": 1.79, "Al94": 1.867}, "bond_angles_degrees": [96.4, 122.2, 124.5], "iao_charge": -0.91, "iao_charge_in_the_clean_stack": -0.87}], "distances_across_the_defect_angstrom": {"Al66–Al84": 2.66, "Al84–Al100": 3.78, "Al66–Al100": 3.78}, "new_bonds_angstrom": {"Al51–O175": 1.86, "Al66–Al84": 2.66, "Al77–O186": 2.04, "Al88–O153": 2.21, "Al100–O211": 1.82}, "broken_bonds_angstrom": {"Al51–O172": 2.6, "Al100–O142": 2.66}, "largest_move_of_a_host_atom_angstrom": {"within 5 Å": 0.87, "beyond": 0.75}, "localised_orbitals": [{"eV": -0.1, "spin": "both", "filling": 1.0, "share_on_the_near_atoms": 0.89, "largest_shares": {"Al66": 0.36, "Al84": 0.24, "O125": 0.07, "O123": 0.06}}], "included_correction_for_periodic_images_eV": -0.01, "near_atoms_angstrom": {"Al66": [0.23, -1.29, -0.94], "Al84": [-0.34, -0.49, 1.53], "O173": [1.11, -0.48, -2.19], "O123": [-2.11, -1.0, 1.05], "O206": [-0.79, 1.14, 2.25], "O158": [-1.06, 1.01, -2.2], "O125": [1.48, -0.27, 2.2], "Al100": [-1.14, 2.23, -0.97], "O168": [-1.44, -1.64, -1.71], "O177": [-0.06, 2.76, 0.31], "O188": [3.02, 0.72, 0.04], "O142": [1.31, 2.2, -2.0], "O169": [-2.52, 2.08, 0.21], "O113": [-0.2, -2.05, 2.56], "Al79": [2.61, 0.98, 1.78], "Al50": [0.6, 1.0, -3.12], "Al112": [-2.88, -1.59, -0.55], "O200": [0.82, -2.94, -1.36], "Al49": [2.95, 2.01, -1.31], "O141": [-3.54, -0.26, -1.67], "O211": [-0.86, 3.87, -1.71], "Al94": [0.72, 3.71, -2.92], "Al90": [-4.19, 2.39, -0.28], "O172": [-4.35, 2.42, -1.97], "Al51": [-5.15, -0.03, -2.32], "O175": [-5.81, -1.73, -1.96], "Al86": [-4.37, 4.03, -2.69], "O132": [-5.08, 0.46, -4.08], "O194": [6.55, 0.77, -1.75]}}, "change of HSE06's formation energy in a cell of twice the area, eV": 0.02, "higher_forms_without_the_electronic_search": {"r²SCAN": [{"eV_higher": 0.05, "net_spin_moment_mu_B": 0, "new_bonds_angstrom": {"Al66–Al84": 2.68, "Al77–O186": 2.05, "Al88–O153": 2.18, "Al100–O211": 1.83}, "broken_bonds_angstrom": {"Al100–O142": 2.57}}, {"eV_higher": 0.3, "net_spin_moment_mu_B": 0, "new_bonds_angstrom": {"Al71–O123": 1.94, "Al77–O186": 2.04, "Al88–O153": 2.08, "Al100–O211": 1.85}, "broken_bonds_angstrom": {"Al100–O142": 2.62, "Al112–O123": 3.45}}]}}], "to_add_to_HSE06's_formation_energies_eV": {"with O from amorphous Al₂O₃ that is in equilibrium with the element Al": -5.04}, "agreement_of_the_functionals": {"formation_energies_of_one_sign": "3 of 3"}, "run_times": ["r²SCAN relaxation in our DFT code, 17 runs (219 to 220 atoms): 133 to 697 s each on 16 vCPUs (AMD EPYC, AMD EPYC 9755, Intel Xeon, Intel Xeon 6975P-C).", "search of the defect's forms with the learned potential PET-MAD, 2 runs (219 atoms): 228 to 374 s each on 16 vCPUs (AMD EPYC, Intel Xeon).", "r²SCAN single point with a search for lower states in our DFT code, 4 runs (219 to 220 atoms): 285 to 445 s each on 16 vCPUs (AMD EPYC).", "r²SCAN rough single points on the proposed forms in our DFT code, 4 runs (219 atoms): 121 to 158 s each on 16 vCPUs (AMD EPYC, Intel Xeon, Intel Xeon 6975P-C).", "relaxations with a learned potential, and not DFT, 6 runs (219 atoms): 8 to 14 s each on one shared H100.", "HSE06 relaxation in our DFT code, 2 runs (220 to 440 atoms): 34 to 50 s each on one H200.", "HSE06 single point with a search for lower states in our DFT code (220 atoms): 45 s on one H200.", "HSE06 relaxation in our DFT code, 3 runs (219 atoms): 646 to 1,157 s each on 16 vCPUs (AMD EPYC, Intel Xeon).", "HSE06 single point with a search for lower states in our DFT code, 3 runs (219 atoms): 724 to 1,449 s each on 32 vCPUs (AMD EPYC).", "HISS single point with a search for lower states in our DFT code, 4 runs (219 to 220 atoms): 53 to 72 s each on one H100.", "TASK single point with a search for lower states in our DFT code, 3 runs (219 atoms): 14 to 20 s each on one H100.", "TASK single point with a search for lower states in our DFT code (220 atoms): 304 s on 16 vCPUs (AMD EPYC).", "HSE06 single point with a search for lower states in our DFT code, 2 runs (219 atoms): 123 to 161 s each on one H100.", "r²SCAN relaxation in our DFT code (220 atoms): 19 s on one H100.", "HSE06 relaxation in our DFT code, 3 runs (439 atoms): 55 to 106 s each on one H100."]}